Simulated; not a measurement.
{"formula": "HfFeB3", "space_group": "Cmcm", "property": "orbital make-up of the electronic states", "method": {"name": "r²SCAN, with Löwdin's projections of the states", "program": "our DFT code", "known_error": "In our tests on 61 crystals, our DFT code and VASP agreed within 0.05 eV on a centre and 1 point on a share nine times in ten, but another choice of orbitals often changes a share by 10 to 60% of itself, and typically moves a centre by 0.1 eV, or by 0.3 for an early metal's d and 0.7 for a metal's p."}, "notes": ["Our DFT code projects the states on free atoms' orbitals, made orthogonal by Löwdin's method, and our own script averages over energy, so counts and shares are approximate.", "A shell's centre is the mean energy of the middle 80% of its filled states, over all its element's atoms, and its marks are the means around their 10% and 90% points. Its count includes its share of the bonds, so a formally empty shell has one too.", "Energies are from the Fermi level, and states are counted down to −12 eV, or −17 for Hf 5d and B 2p. A shell may have gaps between its marks, so its centre is a mean and needn't be a level. Weight in a distant band can pull a mark far out, and the centre too.", "Densities of states are of both spins, and are converged to about 5%, except beside narrow peaks and in dips. Those at the Fermi level are averaged over about 0.1 eV, so beside a steep edge they take in its tail.", "The rest of the states lies in shells that aren't named, such as most elements' outer s, or in no orbital, as between the atoms. Most metals' empty p shells aren't projected on, so their neighbours' counts and shares take in part of that weight.", "These states are calculated without spin–orbit coupling, which would split Hf 5d.", "The remaining notes are on the crystal's structure and ground state.", "r²SCAN puts the magnetic metals Cr, Fe and Co too low in energy beside many of their compounds, so one that has been made can seem unstable, most of all where that element is among its competing phases.", "r²SCAN can give a metal moments that are too large, or that the real one lacks, and can choose the wrong order."], "caution": "The crystal's structure or ground state is in some doubt; see the notes after the results.", "structure": {"cell": {"a": 3.358, "b": 18.104, "c": 3.071}, "sites": [["Hf", "4c", 0, 0.0761, 0.25], ["Fe", "4c", 0, 0.7943, 0.25], ["B", "4c", 0, 0.3718, 0.25], ["B", "4c", 0, 0.475, 0.25], ["B", "4c", 0, 0.6791, 0.25]], "relaxed_in": "r²SCAN", "starting_structure": "a calculated one from the Alexandria database"}, "values": {"filled_shells": {"Hf 5d": {"electrons_per_atom": 3.1, "centre_eV": -4.21, "lower_mark_eV": -10.0, "upper_mark_eV": -1.0}, "Fe 3d": {"electrons_per_atom": 6.7, "centre_eV": -2.6, "lower_mark_eV": -4.9, "upper_mark_eV": -0.5}, "B 2p": {"electrons_per_atom": 2.6, "centre_eV": -4.86, "lower_mark_eV": -9.5, "upper_mark_eV": -2.0}}, "states_at_the_fermi_level_per_eV_per_atom": 0.21, "mean_states_per_eV_per_atom_in_ranges_from_the_fermi_level": {"−1.5 to 0 eV": 0.37, "−0.3 to 0 eV": 0.33, "0 to 0.3 eV": 0.18, "0 to 1.5 eV": 0.29}, "shares_at_the_fermi_level_percent": {"Fe 3d": 69, "Hf 5d": 16, "B 2p": 12, "the rest": 3}, "states_at_the_fermi_level_per_eV_per_atom_of_its_element": {"Hf 5d": 0.17, "Fe 3d": 0.71, "B 2p": 0.04}}, "ground_state": {"method": "r²SCAN", "program": "our DFT code", "energy_above_hull_meV_per_atom": 102, "magnetic_order": "antiferromagnetic"}, "notes_on_the_results": {"notes": ["Within 1.5 eV of the Fermi level the density of states, per eV and atom and averaged over about 0.1 eV, is highest (0.48) at −0.55 eV. Within 1.5 eV of the Fermi level it is lowest (0.18) at +0.25 eV.", "The remaining notes are on the crystal's structure and ground state.", "In its magnetic order, a distortion strains the crystal by up to 0.3% and shifts atoms by up to 0.02 Å, which is averaged out in the structure that is given."]}, "run_times": {"this_property": ["Our DFT code, r²SCAN single point with density of states (20 atoms, 288 k-points, 1,680-point k-mesh for the density of states, spin-polarised): 4.2 min on 16 vCPUs (Intel Xeon)."]}}